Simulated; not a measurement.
{"formula": "Ca2Pt4CuAs3", "space_group": "P-4m2", "property": "plasma frequency and Fermi velocity", "method": {"name": "r²SCAN", "program": "The DFT code and BoltzTraP2 26.3.1", "known_error": "In our tests on 28 metals, its plasma frequencies missed the measured ones by 13% in the median and were mostly too high, most of all in the magnets Fe and FeSn, at 1.7 and 2.6 times the measured."}, "notes": ["BoltzTraP2 interpolated the bands from 288 irreducible k-points. The sums over the Fermi surface are at 300 K, without spin–orbit coupling. The plasma frequency is Drude's, unscreened. All electrons are taken to have one mean free path λ, which isn't calculated. Correlations that make electrons heavier are left out."], "structure": {"cell": {"a": 4.336, "c": 9.899}, "sites": [["Ca", "2g", 0, 0.5, 0.2552], ["Pt", "1a", 0, 0, 0], ["Pt", "1b", 0.5, 0.5, 0], ["Pt", "2g", 0, 0.5, 0.6236], ["Cu", "1c", 0.5, 0.5, 0.5], ["As", "1d", 0, 0, 0.5], ["As", "2g", 0, 0.5, 0.8666]], "relaxed_in": "r²SCAN", "starting_structure": "a calculated one from the Alexandria database"}, "values": {"plasma_frequency_eV": 4.21, "rms_fermi_velocity_1e5_m_per_s": 5.48, "resistivity_times_mean_free_path_1e-16_ohm_m2": 15.5, "lowest_plasma_frequency_eV": 3.41, "highest_plasma_frequency_eV": 4.57, "resistivity_times_mean_free_path_along_best_axis_1e-16_ohm_m2": 13.1, "resistivity_times_mean_free_path_along_worst_axis_1e-16_ohm_m2": 24.5}, "ground_state": {"method": "r²SCAN", "program": "dft", "energy_above_hull_meV_per_atom": 93, "magnetic_order": "none"}, "notes_on_the_results": {"notes": ["The plasma frequency is 4.57 eV in the ab plane and 3.41 along c, with a root mean square of 4.21. On their own k-mesh, these sums have 0.42 states per eV and atom at the Fermi level.", "The resistivity times λ is 13.1 × 10⁻¹⁶ Ω m² in the ab plane and 24.5 along c, with a harmonic mean of 15.5."]}, "run_times": {"this_property": ["r²SCAN single point with band energies (10 atoms, 256 k-points, bands at 50 k-points): 24 s on 4 vCPUs (AMD EPYC).", "r²SCAN single point with band energies, 4 runs (10 atoms, 256 k-points): from 18 s (bands at 126 k-points) to 31 s (bands at 320 k-points) on 16 vCPUs (AMD EPYC), summing to 1.7 min.", "BoltzTraP2, band interpolation and Boltzmann transport, 3 runs (10 atoms, 6 bands): from 3 s (50 irreducible k-points) to 4 s (288 irreducible k-points) on 4 vCPUs (Intel Xeon), summing to 10 s.", "Together these used 29 vCPU-minutes."]}}